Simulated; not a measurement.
{"formula": "Bi6VO8(PO4)2", "space_group": "C2", "property": "effective masses", "method": {"name": "r²SCAN+U without spin–orbit coupling or phonons, as the bare bands' conductivity masses, averaged over each edge's carriers at 300 K", "program": "The DFT code and BoltzTraP2 26.3.1"}, "notes": ["A carrier's mass is the harmonic mean over directions.", "The distance to the next band is the least at one k-point, among the states within 0.1 eV of the edge.", "The masses are averaged over magnetic domains.", "Spin–orbit coupling on its heavy atoms can change the masses markedly.", "The moments are held in their order, which a real crystal may have lost at 300 K. Another order, even of nearly the same energy, can halve or double a heavy mass.", "Values are capped at 50 mₑ. A heavier mass is only rough, and the interpolation's noise can make it far too light.", "These masses can depend strongly on the U, and with the same U two codes differed by a quarter in one of our tests. Real carriers in such a crystal may hop as small polarons, which are left out.", "The remaining notes are on the crystal's structure and ground state.", "r²SCAN+U can choose the wrong magnetic order, or give one to a crystal that really has none.", "A U can give moments to a compound with one d electron that really has none, as it does the metal SrVO₃, and VO₂, whose ions really pair."], "caution": "Some of these results are doubtful; see the notes after them.", "structure": {"cell": {"a": 15.121, "b": 5.393, "c": 11.253, "beta": 132.34}, "sites": [["Bi", "4c", 0.0102, 0, 0.3451], ["Bi", "4c", 0.1661, 0.4983, 0.6736], ["Bi", "4c", 0.1751, 0.5358, 0.0138], ["V", "2a", 0, 0.9753, 0], ["P", "4c", 0.1289, 0.4609, 0.2722], ["O", "2b", 0, 0.2413, 0.5], ["O", "2b", 0, 0.7492, 0.5], ["O", "4c", 0.0508, 0.6893, 0.1688], ["O", "4c", 0.0601, 0.2235, 0.167], ["O", "4c", 0.136, 0.4404, 0.4134], ["O", "4c", 0.1398, 0.9291, 0.0545], ["O", "4c", 0.1501, 0.2359, 0.8211], ["O", "4c", 0.1524, 0.7392, 0.8252], ["O", "4c", 0.2497, 0.4742, 0.3164]], "relaxed_in": "r²SCAN+U (U = 1 eV on V)", "starting_structure": "a guess, made by putting other elements into another crystal's structure, and relaxing or resizing it with learned potentials"}, "values": {"electron_mass_mₑ": "over 50", "electron_masses_by_direction_mₑ": {"at 2° from [10−1]": 34, "along b": "over 50", "at 20° from [101]": "over 50"}, "electron_density_of_states_mass_mₑ": 15, "effective_density_of_conduction_states_at_300_K_per_cm3": 1.4e+21, "distance_to_the_next_conduction_band_of_its_spin_eV": 0.09, "hole_mass_mₑ": 10, "hole_masses_by_direction_mₑ": {"along b": 4.5, "along c": 14, "normal to the bc plane": "over 50"}, "hole_density_of_states_mass_mₑ": 8.4, "effective_density_of_valence_states_at_300_K_per_cm3": 6.1e+20, "distance_to_the_next_valence_band_of_its_spin_eV": 0.61}, "ground_state": {"method": "r²SCAN+U", "program": "dft", "energy_above_hull_meV_per_atom": 0, "magnetic_order": "antiferromagnetic"}, "notes_on_the_results": {"notes": ["Electrons: 34.0 mₑ at 2° from [10−1], 66 along b and 130 at 20° from [101], with a harmonic mean of 57. Their density-of-states mass, with all bands and valleys, is 14.6 mₑ. At the edge's own wavevector, the next band of its spin lies 0.12 eV higher. Among the states within 0.1 eV of the edge, that vertical distance falls to about 0.09 eV.", "Holes: 4.47 mₑ along b, 14.4 along c and 350 normal to the bc plane, with a harmonic mean of 10.1. Their density-of-states mass, with all bands and valleys, is 8.40 mₑ. At the edge's own wavevector, the next band of its spin lies 0.77 eV lower. Among the states within 0.1 eV of the edge, that vertical distance falls to about 0.61 eV.", "The gap of these bands, 2.09 eV, is well under HSE06's, 3.58, but HSE06 can overstate the gaps of such compounds, so either may be the nearer.", "The magnetic cell is twice as large as the crystal's primitive cell. That folds the bands, so the next band can be the same one, brought from another wavevector."], "on_the_method": {"known_error": "We have no test on magnets or on bands as narrow as its electrons' and holes', whose masses depend strongly on the functional and the U, and whose real carriers often hop as small polarons."}}, "run_times": {"this_property": ["r²SCAN+U single point with band energies, 4 runs (50 atoms, 72 k-points, spin-polarised): from 5.0 min (bands at 50 k-points) to 13 min (bands at 320 k-points) on 16 vCPUs (AMD EPYC), summing to 41 min.", "BoltzTraP2, band interpolation and Boltzmann transport (50 atoms, 6 bands, 316 irreducible k-points): 3 s on 4 vCPUs (AMD EPYC).", "Together these used 11 vCPU-hours."]}}